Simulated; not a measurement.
{"formula": "Ti12NiZn3", "space_group": "P4/mmm", "property": "Bader charges", "method": {"name": "r²SCAN, with Bader's analysis of the density", "program": "our DFT code", "known_error": "In our tests on over 100 crystals, our DFT code's and VASP's mean charges of an element differed by 0.01 e in the median, and by about 0.3 e at most, in perchlorates, where our DFT code's match a calculation with all the electrons."}, "notes": ["Sites are numbered by element in the order of the structure's list, and are given only where an element's atoms differ by 0.05 e or more.", "A Bader charge is not an oxidation state: in a salt it's usually smaller, and in an alloy it also counts how the atoms share the space.", "Our own script averages the atoms' charges, and gives any maximum of the density on a bond between two like atoms of a non-metal or metalloid to those atoms.", "Electrons between the atoms, as in an electride, count as an atom's unless the density has a maximum there.", "The remaining notes are on the crystal's structure and ground state.", "r²SCAN can give a metal moments that are too large, or that the real one lacks, and can choose the wrong order."], "caution": "The crystal's structure or ground state is in some doubt; see the notes after the results.", "structure": {"cell": {"a": 4.007, "c": 15.78}, "sites": [["Ti", "1a", 0, 0, 0], ["Ti", "1b", 0, 0, 0.5], ["Ti", "2g", 0, 0, 0.2463], ["Ti", "4i", 0, 0.5, 0.1191], ["Ti", "4i", 0, 0.5, 0.3737], ["Ni", "1c", 0.5, 0.5, 0], ["Zn", "1d", 0.5, 0.5, 0.5], ["Zn", "2h", 0.5, 0.5, 0.2468]], "relaxed_in": "r²SCAN", "starting_structure": "a calculated one from the Alexandria database"}, "values": {"mean_charges_e": {"Ti": 0.58, "Ni": -2.06, "Zn": -1.62}, "charges_of_unlike_sites_e": {"Ti1": 0.54, "Ti2": 0.53, "Ti3": 0.57, "Ti4": 0.64, "Ti5": 0.54}, "mean_basin_volumes_Å3": {"Ti": 13.9, "Ni": 21.5, "Zn": 21.6}}, "ground_state": {"method": "r²SCAN", "program": "our DFT code", "energy_above_hull_meV_per_atom": 65, "magnetic_order": "ferrimagnetic", "kind_of_order_is_decided_in_this_method": false}, "notes_on_the_results": {"notes": ["The remaining notes are on the crystal's structure and ground state.", "The magnetic order is undecided, since the lowest states are too close to rank with confidence."]}, "run_times": {"this_property": ["Our DFT code, r²SCAN single point with Bader charges (16 atoms, 1,152 k-points, spin-polarised): 10 min on 16 vCPUs (Intel Xeon)."]}}